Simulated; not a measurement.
{"formula": "Hf3NbPd2", "space_group": "P4/mmm", "property": "plasma frequency and Fermi velocity", "method": {"name": "r²SCAN", "program": "The DFT code and BoltzTraP2 26.3.1", "known_error": "In our tests on 28 metals, its plasma frequencies missed the measured ones by 13% in the median and were mostly too high, most of all in the magnets Fe and FeSn, at 1.7 and 2.6 times the measured."}, "notes": ["BoltzTraP2 interpolated the bands from 1125 irreducible k-points. The sums over the Fermi surface are at 300 K, without spin–orbit coupling. The plasma frequency is Drude's, unscreened. All electrons are taken to have one mean free path λ, which isn't calculated. Correlations that make electrons heavier are left out."], "values": {"plasma_frequency_eV": 4.62, "rms_fermi_velocity_1e5_m_per_s": 3.86, "resistivity_times_mean_free_path_1e-16_ohm_m2": 9.57, "lowest_plasma_frequency_eV": 3.77, "highest_plasma_frequency_eV": 4.99, "resistivity_times_mean_free_path_along_best_axis_1e-16_ohm_m2": 8.25, "resistivity_times_mean_free_path_along_worst_axis_1e-16_ohm_m2": 14.1}, "structure": {"cell": {"a": 3.353, "c": 9.958}, "sites": [["Hf", "1a", 0, 0, 0], ["Hf", "2g", 0, 0, 0.3301], ["Nb", "1d", 0.5, 0.5, 0.5], ["Pd", "2h", 0.5, 0.5, 0.155]], "relaxed_in": "r²SCAN", "starting_structure": "a calculated one from the Alexandria database"}, "ground_state": {"method": "r²SCAN", "program": "dft", "energy_above_hull_meV_per_atom": 77, "magnetic_order": "none"}, "notes_on_the_results": {"notes": ["The plasma frequency is 4.99 eV in the ab plane and 3.77 along c, with a root mean square of 4.62. On their own k-mesh, these sums have 1.02 states per eV and atom at the Fermi level.", "The resistivity times λ is 8.25 × 10⁻¹⁶ Ω m² in the ab plane and 14.1 along c, with a harmonic mean of 9.57."]}, "run_times": {"this_property": ["r²SCAN single point with band energies, 2 runs (6 atoms, 392 k-points): 15 s (bands at 84 k-points) and 20 s (bands at 180 k-points) on 4 vCPUs (AMD EPYC).", "r²SCAN single point with band energies, 5 runs (6 atoms, 392 k-points): from 12 s (bands at 320 k-points) to 16 s (bands at 1,125 k-points) on 16 vCPUs (AMD EPYC), summing to 67 s.", "BoltzTraP2, band interpolation and Boltzmann transport, 4 runs (6 atoms, 7 bands): from 4 s (84 irreducible k-points) to 16 s (1,125 irreducible k-points) on 4 vCPUs (AMD EPYC), summing to 34 s.", "Together these used 22 vCPU-minutes."]}}